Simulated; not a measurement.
{"formula": "Mn3Rh2Se8", "space_group": "C2/m", "property": "electric field gradients and quadrupole couplings", "method": {"name": "r²SCAN", "program": "dft", "known_error": "In our tests on 74 crystals, none a known magnet or with a U, 83 quadrupole couplings lay typically 10% from the measured ones, but small ones can be far off, and in four salts with nearly degenerate d orbitals Fe's Mössbauer splittings were mostly 1.6 to 3 times too large."}, "notes": ["The gradients are for atoms at rest. Vzz is the tensor's principal value of largest size. A coupling is the size of eQVzz/h, for the isotope's tabulated quadrupole moment Q (Stone, IAEA, INDC(NDS)-0833, 2021). A site's number counts its element's sites in the structure's order.", "The gradients are those of the magnetic state, whose order, uneven filling of the orbitals or slight distortion can give a site a gradient or an asymmetry that the structure's symmetry forbids. Where it makes a site's atoms differ, the largest is given. An NQR line leaves out the hyperfine field of that order, which would split it.", "The remaining notes are on the crystal's structure and ground state.", "r²SCAN can choose the wrong magnetic order, or give one to a crystal that really has none."], "caution": "Some of these results are doubtful; see the notes after them.", "structure": {"cell": {"a": 12.614, "b": 7.272, "c": 6.535, "beta": 109.35}, "sites": [["Mn", "2a", 0, 0, 0], ["Mn", "4h", 0, 0.2515, 0.5], ["Rh", "4i", 0.2512, 0, 0.5118], ["Se", "4i", 0.118, 0, 0.728], ["Se", "4i", 0.3775, 0, 0.2857], ["Se", "8j", 0.1284, 0.2403, 0.2819]], "relaxed_in": "r²SCAN", "starting_structure": "a calculated one from the Alexandria database"}, "values": {"sites": {"Mn1": {"Vzz_1e21_V_per_m2": -0.34, "asymmetry": 0.12, "Vzz_axis": "at 41° to its shortest bond (to Se)", "isotope": "55Mn", "quadrupole_coupling_size_MHz": 2.75, "highest_NQR_line_MHz": 0.821}, "Mn2": {"Vzz_1e21_V_per_m2": 1.17, "asymmetry": 0.04, "Vzz_axis": "along c", "isotope": "55Mn", "quadrupole_coupling_size_MHz": 9.34, "highest_NQR_line_MHz": 2.8}, "Rh": {"Vzz_1e21_V_per_m2": 2.43, "asymmetry": 0.35}, "Se1": {"Vzz_1e21_V_per_m2": 3.91, "asymmetry": 0.9}, "Se2": {"Vzz_1e21_V_per_m2": 6.62, "asymmetry": 0.67}, "Se3": {"Vzz_1e21_V_per_m2": 5.41, "asymmetry": 0.81}}}, "ground_state": {"method": "r²SCAN", "program": "dft", "energy_above_hull_meV_per_atom": 73, "magnetic_order": "antiferromagnetic"}, "notes_on_the_results": {"notes": ["By Löwdin's projections, Mn1's d orbitals hold 5.36 electrons, and dxy + dx²−y² − (dxz + dyz)/2 − dz² is +0.02, with z along the axis of Vzz; Mn2's d orbitals hold 5.41 electrons, and dxy + dx²−y² − (dxz + dyz)/2 − dz² is +0.01, with z along the axis of Vzz. These counts move charge from anions to cations, so they compare only between sites with like neighbours, and to about 0.03 electron. A positive imbalance makes Vzz more positive, but uneven p orbitals, which aren't counted, often outweigh it.", "Where the asymmetry is near 1, Vzz's sign and axis say little.", "The remaining notes are on the crystal's structure and ground state.", "Without a U, the gap in r²SCAN of a compound with moments on an open d shell can be several times too narrow."]}, "run_times": {"this_property": ["r²SCAN single point with electric field gradients (26 atoms, 168 k-points, spin-polarised): 1.7 min on 16 vCPUs (AMD EPYC).", "r²SCAN single point (26 atoms, 168 k-points, spin-polarised): 2.4 min on 16 vCPUs (AMD EPYC).", "Together these used 66 vCPU-minutes."]}}